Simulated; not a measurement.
{"material": "amorphous SiO₂/largely crystalline HfO₂ with an oxide layer of Tl, at 3.6×10¹⁴ cations/cm²", "family": "thinner and thicker dipole layers between amorphous silica and largely crystalline hafnia", "design": {"dopant": "Tl", "codopant": null, "share": 50, "cations": 4}, "added_cations_1e14_per_cm2": {"Tl": 3.63}, "method": "Learned potentials made this structure. NEP89 quenched the two films, and PET-MAD relaxed them, and then, with every mass set to 25 u, melted the middle of the stack at 5000 K, held it at 3200 K for 4.5 ps, cooled it to 1400 K in 9 ps and then to 100 K, and relaxed it. r²SCAN at 500 eV (PAW, Γ point, dipole correction) then relaxed it for up to 12 steps, towards 0.12 eV/Å. Atoms tagged 0 stayed where the potentials put them, and those tagged 2 moved as one body. The undoped stacks' and crystalline oxides' values were calculated beforehand in the DFT code, with the same PAW files. A threshold shift is the vacuum step of a blank, which is the same stack with a layer of HfO₂, less this stack's. The blank's layer has as many cations as this one. What HSE06 adds to the blank is taken from a blank with eight. No cell was tested for whether bonds still join the silica to the hafnia.", "check_against_measurements": "At this dose the method failed its check. With La, Al and Y, mean shifts from the blank were 0.165 V off, where predicting no shift gives 0.166, though the three came out in the measured order. From the stack with no layer, which wasn't the check's zero, they were 0.05 V off. The measured values were interpolated or scaled from other doses, and the other elements and quantities are unchecked at this one. No measured shift was compared for Tl.", "limits": "There is no silicon channel, gate metal or fixed charge, and the layer was put at the interface by hand. The potentials have no explicit long-range electrostatics. PET-MAD's energies favour large dipoles more than r²SCAN's do, so it probably exaggerates differences between layers. The slab's free faces can set its gap. The melt's height is fixed by an assumed volume for each oxide, which the added thickness mostly repeats.", "note": "This is one small glass. Its step scatters from glass to glass by 0.6 to 1.2 V, depending on the layer, so only the mean of many is a prediction. A state's shares are as the DFT code divides it among the atoms, and another division would give other shares.", "zero_of_the_shifts": "The blank only adds HfO₂ to HfO₂, which should shift nothing, yet its vacuum step lies 0.21 ± 0.05 V from that of the stack with no layer, for an unknown cause. So the zero of these shifts is unsure by about that much, and those from the blank were mostly more negative than the measured ones.", "threshold_shift_of_all_cells_V": {"mean": -0.675, "standard_error": 0.078, "cells": 127, "mean_from_the_stack_with_no_layer": -0.463}, "r2SCAN": {"vacuum_step_hafnia_less_silica_eV": -0.686, "slab_gap_eV": 3.83, "highest_filled_state_shares": {"Si": 0.02, "O": 0.62, "Hf": 0.02, "Tl": 0.34}, "lowest_empty_state_shares": {"Si": 0.01, "O": 0.34, "Hf": 0.18, "Tl": 0.47}, "threshold_shift_V": -0.858, "largest_force_left_eV_per_angstrom": 0.098, "dopants": {"Tl": {"effective_coordination_number": 4.03, "oxygen_bond_angstrom": 2.65, "share_of_its_oxygens_on_Si": 0.63, "share_of_its_oxygens_on_Hf": 0.47}}, "Si_O_Si_bridges": 46, "oxygens_on_one_Si": 4, "O_O_bonds": 0}, "structure_from_the_learned_potentials": {"cell_angstrom": [10.5, 10.5, 28.0], "elements": "Si O Si Si Si O O O O Si O O Si O O O O O Si O O Si O O Si Si O Si O Si O O O O Si O O Si O Si O O O Si Si O Si Si Si O Si O O O Si O O O O O O O O Si O O O O O Si O O O Hf Hf Hf Hf Hf Hf O Hf O Hf O O O O O Hf Hf O O O O Hf O O O Hf O O O O O Hf O O O O Hf Hf Hf Hf O O O O O O O O Hf O Hf O O O Hf O O O O Hf O O O O Hf O Hf O O Hf O O Tl Tl O Tl Tl", "tags": "111101100011101111100011001001100010010001111001001111000110010000110111121221211111212122211222211112121211212212112211112112211122112222221222111111", "positions_angstrom": [[8.46, 8.56, 11.597], [8.936, 10.096, 11.894], [5.043, 7.187, 13.62], [2.279, 7.22, 9.547], [8.864, 7.868, 6.45], [10.129, 1.982, 11.887], [1.491, 5.974, 10.24], [5.533, 2.681, 6.788], [7.373, 4.471, 6.148], [2.384, 2.802, 9.003], [2.675, 9.212, 13.007], [9.216, 3.966, 10.416], [4.81, 4.792, 11.881], [10.433, 10.126, 8.678], [2.641, 8.15, 10.794], [8.709, 1.235, 9.857], [9.472, 7.774, 10.5], [3.288, 1.759, 9.811], [8.161, 7.481, 9.516], [9.747, 3.645, 5.499], [7.304, 3.575, 8.592], [9.928, 2.061, 5.879], [5.59, 5.805, 12.907], [8.161, 7.878, 12.99], [4.35, 5.27, 8.908], [6.373, 3.944, 7.298], [1.286, 6.804, 12.796], [0.784, 9.171, 7.666], [3.167, 4.187, 8.788], [1.689, 5.584, 11.801], [0.674, 4.358, 12.128], [6.188, 0.344, 5.769], [8.029, 0.079, 7.614], [1.421, 7.861, 8.352], [0.039, 3.314, 11.062], [2.064, 2.247, 7.54], [4.922, 0.519, 8.121], [5.922, 1.842, 12.062], [10.311, 8.581, 6.529], [8.949, 4.845, 6.28], [3.718, 6.763, 8.987], [1.478, 7.974, 15.169], [5.198, 0.834, 13.063], [8.475, 4.559, 9.128], [4.588, 0.809, 9.692], [1.906, 10.106, 6.983], [2.13, 1.106, 6.406], [8.796, 1.138, 11.469], [5.07, 1.144, 6.621], [5.334, 5.141, 7.639], [3.697, 8.981, 11.685], [4.974, 8.263, 12.379], [5.793, 1.546, 10.454], [7.77, 5.92, 9.623], [7.746, 10.481, 6.008], [3.649, 1.097, 5.823], [9.071, 6.394, 5.775], [5.136, 5.025, 10.317], [5.31, 3.337, 12.338], [9.815, 1.931, 7.508], [0.899, 1.515, 5.408], [4.205, 10.05, 10.617], [9.45, 4.824, 7.837], [9.256, 0.728, 8.447], [8.181, 7.773, 7.935], [7.981, 8.925, 5.569], [3.19, 4.986, 12.065], [7.555, 1.833, 12.247], [8.751, 1.072, 5.291], [2.166, 7.806, 13.77], [7.229, 8.475, 10.433], [1.05, 2.995, 9.865], [10.437, 8.79, 17.087], [7.064, 9.183, 22.28], [5.36, 7.601, 17.135], [8.814, 6.599, 21.181], [5.312, 1.347, 21.178], [3.554, 5.008, 18.522], [5.312, 6.596, 21.182], [3.562, 3.504, 16.972], [7.051, 4.954, 18.537], [7.06, 1.062, 17.07], [8.818, 2.363, 17.452], [3.484, 6.259, 16.94], [1.811, 10.478, 22.649], [8.823, 3.825, 18.818], [0.067, 5.19, 20.701], [1.812, 6.351, 18.97], [0.063, 9.185, 22.28], [1.812, 6.597, 21.185], [0.06, 10.439, 20.696], [1.814, 1.089, 19.044], [7.168, 6.29, 17.054], [3.561, 10.434, 20.694], [0.063, 3.933, 22.282], [7.064, 2.46, 20.89], [1.81, 2.784, 22.706], [5.292, 6.345, 18.9], [8.821, 7.605, 17.502], [1.82, 9.093, 18.714], [8.831, 6.325, 19.068], [8.814, 8.034, 22.707], [0.084, 3.518, 16.991], [5.312, 10.475, 22.651], [7.066, 10.167, 18.556], [0.064, 7.716, 20.89], [1.828, 3.811, 18.821], [7.054, 3.504, 17.008], [8.811, 10.476, 22.655], [3.599, 10.122, 18.515], [8.814, 1.348, 21.18], [3.563, 9.183, 22.279], [0.045, 10.178, 18.567], [1.813, 8.037, 22.709], [5.319, 1.081, 19.035], [3.605, 8.752, 16.953], [7.065, 10.433, 20.695], [3.562, 7.709, 20.893], [5.352, 9.044, 18.694], [8.784, 9.061, 18.942], [3.492, 6.886, 13.99], [5.322, 2.355, 17.468], [0.062, 2.467, 20.887], [1.803, 2.319, 17.475], [0.011, 6.293, 17.037], [7.064, 7.71, 20.891], [8.81, 5.225, 22.652], [1.777, 7.679, 17.203], [8.808, 1.106, 19.03], [7.168, 8.787, 16.99], [5.313, 2.783, 22.704], [3.559, 5.182, 20.699], [0.091, 4.968, 18.546], [5.293, 3.814, 18.833], [7.06, 5.184, 20.696], [3.562, 2.46, 20.891], [5.311, 5.225, 22.654], [3.561, 3.932, 22.282], [8.814, 2.784, 22.708], [1.81, 1.349, 21.176], [3.579, 1.053, 17.065], [5.313, 8.034, 22.705], [7.063, 3.931, 22.28], [1.813, 5.226, 22.661], [0.057, 1.078, 17.092], [2.05, 4.851, 15.123], [8.315, 5.708, 13.869], [5.745, 7.596, 14.988], [7.21, 9.924, 14.498], [3.127, 1.182, 14.08]]}, "structure_after_r2SCAN": {"cell_angstrom": [10.5, 10.5, 28.0], "elements": "Si O Si Si Si O O O O Si O O Si O O O O O Si O O Si O O Si Si O Si O Si O O O O Si O O Si O Si O O O Si Si O Si Si Si O Si O O O Si O O O O O O O O Si O O O O O Si O O O Hf Hf Hf Hf Hf Hf O Hf O Hf O O O O O Hf Hf O O O O Hf O O O Hf O O O O O Hf O O O O Hf Hf Hf Hf O O O O O O O O Hf O Hf O O O Hf O O O O Hf O O O O Hf O Hf O O Hf O O Tl Tl O Tl Tl", "tags": "111101100011101111100011001001100010010001111001001111000110010000110111121221211111212122211222211112121211212212112211112112211122112222221222111111", "positions_angstrom": [[8.499, 8.566, 11.58], [8.971, 10.105, 11.863], [5.099, 7.231, 13.553], [2.282, 7.227, 9.543], [8.864, 7.868, 6.45], [10.13, 2.005, 11.889], [1.499, 5.989, 10.241], [5.533, 2.681, 6.788], [7.373, 4.471, 6.148], [2.384, 2.802, 9.003], [2.737, 9.263, 12.945], [9.23, 3.981, 10.412], [4.83, 4.804, 11.871], [10.433, 10.126, 8.678], [2.643, 8.197, 10.753], [8.714, 1.252, 9.849], [9.497, 7.778, 10.474], [3.284, 1.758, 9.813], [8.174, 7.481, 9.515], [9.747, 3.645, 5.499], [7.304, 3.575, 8.592], [9.928, 2.061, 5.879], [5.618, 5.822, 12.879], [8.21, 7.876, 12.967], [4.35, 5.27, 8.908], [6.373, 3.944, 7.298], [1.333, 6.847, 12.772], [0.784, 9.171, 7.666], [3.167, 4.187, 8.788], [1.709, 5.603, 11.802], [0.7, 4.373, 12.124], [6.188, 0.344, 5.769], [8.029, 0.079, 7.614], [1.421, 7.861, 8.352], [0.05, 3.335, 11.065], [2.064, 2.247, 7.54], [4.922, 0.519, 8.121], [5.928, 1.859, 12.047], [10.311, 8.581, 6.529], [8.949, 4.845, 6.28], [3.718, 6.763, 8.987], [1.552, 8.107, 15.107], [5.204, 0.833, 13.022], [8.475, 4.562, 9.129], [4.602, 0.834, 9.681], [1.906, 10.106, 6.983], [2.13, 1.106, 6.406], [8.808, 1.151, 11.462], [5.07, 1.144, 6.621], [5.334, 5.141, 7.639], [3.736, 8.999, 11.628], [5.018, 8.264, 12.282], [5.794, 1.597, 10.434], [7.772, 5.925, 9.622], [7.746, 10.481, 6.008], [3.649, 1.097, 5.823], [9.071, 6.394, 5.775], [5.153, 5.018, 10.303], [5.314, 3.348, 12.344], [9.815, 1.931, 7.508], [0.899, 1.515, 5.408], [4.256, 10.049, 10.561], [9.45, 4.824, 7.837], [9.256, 0.728, 8.447], [8.181, 7.773, 7.935], [7.981, 8.925, 5.569], [3.214, 5.013, 12.044], [7.56, 1.841, 12.227], [8.751, 1.072, 5.291], [2.22, 7.871, 13.716], [7.257, 8.483, 10.433], [1.051, 2.992, 9.864], [10.542, 8.961, 17.0], [7.176, 9.346, 22.17], [5.456, 7.752, 17.062], [8.926, 6.761, 21.071], [5.423, 1.51, 21.068], [3.665, 5.162, 18.428], [5.423, 6.759, 21.072], [3.674, 3.672, 16.878], [7.166, 5.11, 18.433], [7.174, 1.226, 16.956], [8.932, 2.533, 17.346], [3.585, 6.411, 16.849], [1.922, 10.64, 22.539], [8.932, 3.978, 18.714], [0.178, 5.353, 20.591], [1.921, 6.51, 18.866], [0.175, 9.348, 22.17], [1.923, 6.76, 21.075], [0.171, 10.602, 20.586], [1.933, 1.248, 18.935], [7.28, 6.449, 16.952], [3.672, 10.597, 20.584], [0.174, 4.096, 22.172], [7.175, 2.623, 20.78], [1.922, 2.946, 22.596], [5.404, 6.501, 18.792], [8.931, 7.776, 17.415], [1.931, 9.261, 18.615], [8.937, 6.474, 18.961], [8.925, 8.197, 22.598], [0.202, 3.688, 16.9], [5.423, 10.638, 22.541], [7.172, 10.334, 18.446], [0.175, 7.878, 20.78], [1.941, 3.97, 18.729], [7.167, 3.676, 16.905], [8.922, 10.639, 22.545], [3.709, 10.289, 18.405], [8.925, 1.51, 21.07], [3.674, 9.346, 22.169], [0.151, 10.347, 18.463], [1.924, 8.2, 22.599], [5.428, 1.239, 18.917], [3.716, 8.918, 16.85], [7.176, 10.596, 20.585], [3.673, 7.872, 20.783], [5.46, 9.202, 18.593], [8.885, 9.221, 18.844], [3.55, 6.962, 13.938], [5.439, 2.526, 17.362], [0.174, 2.63, 20.777], [1.914, 2.48, 17.386], [0.12, 6.454, 16.947], [7.175, 7.873, 20.781], [8.921, 5.388, 22.542], [1.883, 7.842, 17.128], [8.917, 1.265, 18.911], [7.269, 8.947, 16.884], [5.424, 2.946, 22.594], [3.67, 5.345, 20.589], [0.197, 5.128, 18.448], [5.41, 3.971, 18.73], [7.172, 5.347, 20.586], [3.673, 2.623, 20.781], [5.422, 5.387, 22.544], [3.673, 4.094, 22.172], [8.926, 2.947, 22.598], [1.921, 1.512, 21.067], [3.689, 1.21, 16.941], [5.424, 8.197, 22.595], [7.174, 4.094, 22.17], [1.924, 5.389, 22.551], [0.179, 1.243, 16.99], [2.178, 4.945, 15.098], [8.28, 5.784, 14.022], [5.829, 7.683, 14.893], [7.26, 9.981, 14.441], [3.129, 1.208, 14.071]]}, "run_times": ["melt and quench of 2 cells with the learned potential PET-MAD, 64 runs (150 atoms): 1,851 to 4,333 s each on 4 vCPUs (AMD EPYC, Intel Xeon).", "r²SCAN relaxation, 127 runs (150 atoms): 107 to 1,980 s each on 16 vCPUs (AMD EPYC, Intel Xeon).", "HSE06 single point, 4 runs (150 atoms): 478 to 861 s each on 16 vCPUs (AMD EPYC, Intel Xeon)."]}